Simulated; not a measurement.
{"formula": "LaTi4(PO4)6", "space_group": "P1", "property": "band gap and magnetic moments under pressure", "method": {"name": "r²SCAN+U (U = 1.4 eV on Ti), from cells of slightly less and more volume with the shape and atoms relaxed, at 0 K", "program": "dft", "known_error": "In our tests of r²SCAN on nine mostly stiff crystals without moments, the gap's dE/d ln V was on average 1.0 eV from the measured one and its dE/dP 7 meV per GPa, though a soft crystal's error per GPa can be many times that, and those tests say nothing of a magnet's slopes."}, "notes": ["The remaining notes are on the crystal's structure and ground state.", "r²SCAN+U can choose the wrong magnetic order, or give one to a crystal that really has none.", "A U can give moments to a compound with one d electron that really has none, as it does the metal SrVO₃, and VO₂, whose ions really pair."], "caution": "Some of these results are doubtful; see the notes after them.", "values": {"gap_slope_with_pressure_meV_per_GPa": null, "gap_slope_with_log_volume_eV": null, "least_direct_gap_slope_with_log_volume_eV": null, "log_moment_slope_with_log_volume": null, "hydrostatic_bulk_modulus_GPa": null}, "structure": {"cell": {"a": 8.301, "b": 8.319, "c": 8.945, "alpha": 90.08, "beta": 117.55, "gamma": 119.94}, "sites": [["La", "1a", -0.0159, -0.0091, -0.0067], ["Ti", "1a", 0.2605, 0.644, 0.9396], ["Ti", "1a", 0.2663, 0.144, 0.45], ["Ti", "1a", 0.6655, 0.841, 0.5528], ["Ti", "1a", 0.676, 0.352, 0.0649], ["P", "1a", 0.179, 0.4551, 0.2472], ["P", "1a", 0.1866, 0.2508, 0.7589], ["P", "1a", 0.459, 0.0287, 0.2426], ["P", "1a", 0.47, 0.9631, 0.756], ["P", "1a", 0.7516, 0.751, 0.2446], ["P", "1a", 0.7569, 0.5285, 0.7578], ["O", "1a", 0.1183, 0.2479, 0.2584], ["O", "1a", 0.1777, 0.2033, 0.5876], ["O", "1a", 0.2287, 0.4816, 0.0998], ["O", "1a", 0.2498, 0.4591, 0.801], ["O", "1a", 0.2691, 0.8431, 0.0825], ["O", "1a", 0.3047, 0.8154, 0.7982], ["O", "1a", 0.344, 0.2192, 0.9133], ["O", "1a", 0.3401, 0.9871, 0.5766], ["O", "1a", 0.3389, 0.1127, 0.2676], ["O", "1a", 0.3713, 0.6013, 0.4258], ["O", "1a", 0.5519, 0.3706, 0.5835], ["O", "1a", 0.5823, 0.778, 0.0962], ["O", "1a", 0.5805, 0.9952, 0.4104], ["O", "1a", 0.6031, 0.8906, 0.7449], ["O", "1a", 0.6206, 0.1775, 0.1976], ["O", "1a", 0.6375, 0.1599, 0.8998], ["O", "1a", 0.6905, 0.5438, 0.1949], ["O", "1a", 0.7117, 0.5196, 0.9066], ["O", "1a", 0.7801, 0.7968, 0.4215], ["O", "1a", 0.8188, 0.7309, 0.7359], ["O", "1a", 0.9461, 0.5089, 0.8034], ["O", "1a", 0.9612, 0.1075, 0.7337], ["O", "1a", 0.9733, 0.8948, 0.2584], ["O", "1a", 0.9817, 0.4653, 0.1969]], "relaxed_in": "r²SCAN+U (U = 1.4 eV on Ti)", "starting_structure": "a guess, made by putting other elements into another crystal's structure, and relaxing or resizing it with learned potentials"}, "ground_state": {"method": "r²SCAN+U", "program": "dft", "energy_above_hull_meV_per_atom": 7, "band_gap_eV": 0.51, "magnetic_order": "ferromagnetic", "kind_of_order_is_decided_in_this_method": false}, "notes_on_the_results": {"notes": ["Under pressure the cell's shape doesn't follow smoothly, so the numbers that follow may be far off, and don't count as results. With 2% less and more volume (steps of 0.02 in ln V), and the shape and atoms relaxed, in the same magnetic order, the pressure changes by +1.23 and −1.15 GPa, which is a bulk modulus of 59.4 GPa. Each 1% of volume changes a by 0.53%, b by 0.51% and c by 0.15%, and the angles too. The r²SCAN+U gap changes by −21 meV when squeezed and by +25 meV when stretched, so dE/d ln V is 1.14 eV and dE/dP is −19.1 meV per GPa. The least direct gap changes by −18 meV when squeezed and by +21 meV when stretched, so its dE/d ln V is 0.97 eV and its dE/dP is −16.3 meV per GPa. The moments are too weak for a slope, at 0.031 μB per atom. From the squeezed cell to the stretched one, the integral of the spin density's size is 0.031, 0.031 and 0.031 μB per atom.", "Its elastic constants didn't settle whether the structure is mechanically stable, and these results are for it with its symmetry kept.", "The remaining notes are on the crystal's structure and ground state.", "The magnetic order is undecided, since the lowest states are too close to rank with confidence. The spins lie 8.3 Å or more apart and hardly couple, so they would be paramagnetic at all but the lowest temperatures."]}, "run_times": {"this_property": ["r²SCAN+U relaxation in a fixed cell, 11 runs (35 atoms, 108 k-points, spin-polarised): from 7.2 min (6 steps) to 24 min (22 steps) on 16 vCPUs (AMD EPYC), summing to 2.5 h.", "r²SCAN+U single point with band energies, 3 runs (35 atoms, 108 k-points, spin-polarised): from 2.1 min (bands at 50 k-points) to 2.9 min (bands at 48 k-points) on 16 vCPUs (AMD EPYC), summing to 7.2 min.", "Together these used 42 vCPU-hours."]}}